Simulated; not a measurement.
{"formula": "NH4MgPO4·6H2O", "space_group": "Pmn2_1", "property": "point defect", "of": {"defect": "interstitial Mg"}, "method": {"name": "r²SCAN+rVV10 supercell at one k-point, searched from several starting structures in PBEsol, corrected for its size, and set against HSE06's band edges", "program": "VASP 6.6.1, with our DFT code for the band edges and the permittivity, and pydefect 0.10.1 for the correction"}, "notes": ["Charges from +2 to 0 were calculated, in a supercell of 116 atoms whose images lie 9.2 Å apart. There, at one mean-value k-point, away from Γ, VASP relaxed seven defect structures with PBEsol, and then, with r²SCAN+rVV10, the best at each charge that the defect held. A relaxation stops, often at its first step in the second functional, once it is predicted to gain under 4 meV more in the first or 8 meV in the second, and that gain is counted. One that runs out of steps may have up to 50 meV left. The size correction (after Kumagai and Oba) uses a static permittivity of 5.4 to 6.9 by axis.", "Only its likeliest places were calculated, so a lower one may have been missed. Only the nearest neighbours are listed, so longer bonds may be left out.", "The remaining notes are on the crystal's structure and ground state.", "In a crystal of molecules, the gap in r²SCAN+rVV10 was typically 35 to 45% narrower than by G₀W₀ in our tests."], "caution": "Some of these results are doubtful; see the notes after them.", "structure": {"cell": {"a": 6.902, "b": 6.049, "c": 11.128}, "sites": [["N", "2a", 0, 0.1217, 0.0003], ["H", "2a", 0, 0.1449, 0.0915], ["H", "2a", 0, 0.2709, 0.9529], ["H", "2a", 0, 0.678, 0.3959], ["H", "2a", 0, 0.7769, 0.5278], ["H", "4b", 0.1205, 0.0275, 0.9803], ["H", "4b", 0.1169, 0.5084, 0.2412], ["H", "4b", 0.1808, 0.877, 0.7166], ["H", "4b", 0.1798, 0.6673, 0.9331], ["H", "4b", 0.202, 0.2953, 0.5544], ["H", "4b", 0.2512, 0.1245, 0.7298], ["Mg", "2a", 0, 0.1289, 0.3613], ["P", "2a", 0, 0.499, 0.733], ["O", "2a", 0, 0.4469, 0.2819], ["O", "2a", 0, 0.5198, 0.8714], ["O", "2a", 0, 0.7314, 0.6752], ["O", "2a", 0, 0.8163, 0.4412], ["O", "4b", 0.1839, 0.3755, 0.6918], ["O", "4b", 0.2062, 0.0304, 0.2411], ["O", "4b", 0.2224, 0.235, 0.4718]], "relaxed_in": "r²SCAN+rVV10", "starting_structure": "a measured one from the Crystallography Open Database"}, "values": {"stable_charges": null, "transition_levels": null, "formation_energy_with_fermi_level_at_valence_band_top_eV": null, "formation_energy_with_fermi_level_in_mid_gap_eV": null}, "ground_state": {"method": "r²SCAN+rVV10", "program": "our DFT code", "energy_above_hull_meV_per_atom": 0, "magnetic_order": "none"}, "notes_on_the_results": {"notes": ["The band edges are HSE06's, by our DFT code, 6.7 eV apart. Aligned by the mean electrostatic potential, HSE06's valence-band top lies 0.79 eV below r²SCAN+rVV10's, and its conduction-band bottom 0.51 eV above r²SCAN+rVV10's, whose gap is 5.42 eV with the supercell's settings. Unless it is said below, a deep level stays put while those edges move, so its depth changes by that edge's shift.", "The defect's levels aren't settled, since at a charge of 0 a run didn't finish or didn't settle.", "The study goes on without counting those runs of the defect, so none of the numbers below is settled. As the Fermi level rises through the gap, the defect's charge goes from +2 to 0. (+2/0) lies 4.24 eV above the valence-band top and 2.48 eV below the conduction-band bottom. It takes more than one electron at once (negative U), and there the charge +1 lies 1.51 eV higher.", "At a charge of +2, it has 1 N at 2.05 Å, 4 O at 2.08 to 2.12 Å and 3 H at 2.49 Å, and 4 H atoms have moved 1.2 to 1.4 Å away from it. At a charge of 0, it has 1 H at 1.74 Å and 2 O at 1.92 to 1.99 Å, and one H atom has moved 2.3 Å off its site.", "Formation energy, not settled: 3.41 eV with the Fermi level in mid-gap (−3.31 eV at the valence-band top and 5.17 eV at the conduction-band bottom), with a chemical potential, counted from the element at 0 K, of −4.44 eV for Mg, in equilibrium with N₂ gas at 1000 K and 1 bar, solid H₂O from the Materials Project, solid Mg₃(PO₄)₂·8H₂O from the Materials Project and solid MgHPO₄·3H₂O from the Materials Project. By these energies the crystal can't form from H₂, N₂ and O₂ at 1000 K and 1 bar (−0.71 eV for H, −1.03 eV for N and −1.10 eV for O), so the growth that needs the least of those gases is taken, whether or not it is the best. Under the conditions that favour it least, it costs 0.08 eV more. Where the energy is below zero, the defect would form until it had moved the Fermi level.", "At a charge of 0 at least one starting structure didn't settle, or rearranged the whole cell, and is left out. No run was made at a negative charge, since the search stops where PBEsol shows no level of the defect's own for more electrons, so such a state isn't ruled out."], "on_the_method": {"known_error": "This sort of defect wasn't checked systematically, but donors' levels deeper than 0.1 eV were 0.4 eV from measured ones on average, and anion vacancies' 0.6 eV; formation energies were 0.5 eV off for Schottky and Frenkel pairs, nearly all in halides, and a like calculation of neutral oxygen vacancies was 0.8 eV off."}}, "run_times": {"this_property": ["Our DFT code, r²SCAN single point (58 atoms, 24 k-points): 25 s on 4 vCPUs (AMD EPYC).", "Our DFT code, r²SCAN single point (58 atoms, 90 k-points): 10 s on 16 vCPUs (AMD EPYC).", "Our DFT code, r²SCAN single point with band energies, 3 runs (58 atoms): from 16 s (24 k-points, bands at 58 k-points) to 25 s (75 k-points, bands at 4 k-points) on 16 vCPUs, summing to 64 s.", "Our DFT code, HSE06 single point with band energies (58 atoms, 18 k-points, bands at 1 k-point): 94 s on 16 vCPUs (AMD EPYC).", "Our DFT code, r²SCAN DFPT Γ-point phonons, permittivity and Born charges with their ground state (58 atoms, 24 k-points, further k-points of its own for the field's response): 4.7 min on 16 vCPUs (Intel Xeon).", "pydefect, finite-size charge corrections, 9 runs: 2 to 3 s each on 4 vCPUs (AMD EPYC), summing to 19 s.", "Its runs, timed or not, include those on the perfect crystal, and any on an element, but not those behind its hull of competing phases."]}}